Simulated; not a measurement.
{"formula": "Li(NH3)2NH2", "space_group": "C222_1", "property": "relaxed structure and formation energy", "method": {"name": "r²SCAN+rVV10", "program": "dft", "known_error": "On molecular and organic crystals with hydrogen in our tests, none with a Hubbard U, it put 14 formation energies 0.1 eV per atom below their measured enthalpies, and made volumes 5% too small, on average. Its competing phases and elements may have used any of our builds. Put on one zero, their energies agreed within 0.13 meV per atom in nine of ten, but about one magnetic run in fifty ended in another state."}, "notes": ["The hull is built from a list of measured and predicted phases of these elements, in the same method. Most of those were relaxed by a learned potential and then loosely by DFT, which in a few left the potential's cell as it was.", "The formation energy leaves out zero-point energy, which matters with so much hydrogen, and in our tests those of compounds rich in N–H bonds lay 0.06 to 0.19 eV per atom below their measured enthalpies.", "A label such as N1 counts that element's sites, in the structure's order.", "The formation energy is relative to bcc Li, N₂ molecules and H₂ molecules.", "The gap in r²SCAN+rVV10 is typically 20 to 30% too narrow, by our tests."], "caution": "Some of these results are doubtful; see the notes after them.", "values": {"formation_energy_eV_per_atom": -0.418, "energy_above_hull_meV_per_atom": 20, "cohesive_energy_eV_per_atom": 3.31, "band_gap_eV": 3.17, "gap_is_direct": false, "least_direct_gap_eV": 3.45, "density_g_per_cm3": 1.08, "volume_Å3_per_atom": 7.27, "magnetic_order": "none", "dimensions_of_bonding": 1, "is_polar": false, "nearest_neighbours_Å": {"N–H": 1.02, "Li–N": 2.04}, "neighbours": {"Li": "4 N (2 at 2.04 and 2 at 2.14 Å) [LiN₄ tetrahedron, angles 107 to 119°]", "N1": "2 H at 1.02 Å (101° apart) and 2 Li at 2.04 Å (Li–N–Li 113°)", "N2": "3 H at 1.02 Å and 1 Li at 2.14 Å", "H1, H3 and H4": "1 N at 1.02 Å, facing 1 N at 2.60 to 2.68 Å (N–H···N 118 to 154°)", "H2": "1 N at 1.02 Å, facing 1 N at 2.36 Å (N–H···N 151°)"}, "shortest_distances_of_other_pairs_Å": {"Li–Li": 3.39}, "lowest_mixture_of_other_formulas": [{"formula": "NH3", "space_group": "P2_13", "share_of_atoms": 0.667, "formation_energy_eV_per_atom": -0.365, "structure_is_from": "the Materials Project"}, {"formula": "LiNH2", "space_group": "I-4", "share_of_atoms": 0.333, "formation_energy_eV_per_atom": -0.587, "structure_is_from": "the Materials Project"}], "energy_above_that_mixture_meV_per_atom": 20}, "structure": {"cell": {"a": 5.21, "b": 13.807, "c": 4.854}, "sites": [["Li", "4b", 0, 0.0858, 0.25], ["N", "4a", 0.7826, 0, 0], ["N", "8c", 0.2565, 0.1649, -0.0122], ["H", "8c", 0.0674, 0.3642, 0.5288], ["H", "8c", 0.2034, 0.1326, 0.8069], ["H", "8c", 0.1586, 0.5119, 0.8409], ["H", "8c", 0.2086, 0.2646, 0.4388]], "relaxed_in": "r²SCAN+rVV10", "before_relaxation": {"source": "a guess, made by putting other elements into another crystal's structure, and relaxing or resizing it with learned potentials", "space_group": "C222_1", "cell": {"a": 6.37, "b": 9.519, "c": 5.948}, "sites": [["Li", "4b", 0, 0.0935, 0.25], ["N", "4a", 0.7924, 0, 0], ["N", "8c", 0.2342, 0.1722, 0.0259], ["H", "8c", 0.119, 0.3695, 0.5352], ["H", "8c", 0.1819, 0.1458, 0.87], ["H", "8c", 0.1912, 0.4961, 0.8674], ["H", "8c", 0.2419, 0.2206, 0.5204]]}}, "notes_on_the_results": {"notes": ["DFT reaches this structure both by itself and after a learned potential has taken the relaxation's first steps. No distortion of lower symmetry was looked for, except any that an order of spins or orbitals brings, so the crystal may be unstable against one.", "The crystal's relaxation moved far from the starting structure.", "Through its 4 N, Li shares corners with 2 Li (Li–N–Li 113°).", "The strongest bonds, judged by their lengths, form chains, and the shortest contact between those is H–H at 1.87 Å. Between atoms other than H it is N–N at 3.38 Å.", "No moments survive from a start with parallel spins.", "The band gap is indirect, from a point near k = (0.52, 0, 0.29) to Γ. The least direct gap lies at Γ. Here k is in the reciprocal axes of the conventional cell."]}, "run_times": {"relaxation_and_ground_state": ["The learned potential PET-MAD, first guess at the structure, which DFT may not use (24 atoms): 16 s on 4 vCPUs (AMD EPYC).", "r²SCAN+rVV10 single point (24 atoms, 75 k-points, spin-polarised): 6 s on 16 vCPUs (Intel Xeon).", "r²SCAN+rVV10 single point (24 atoms, 48 k-points, spin-polarised): 18 s on 4 vCPUs (Intel Xeon).", "r²SCAN+rVV10 relaxation, 4 runs (24 atoms): from 6 s (216 k-points, 2 steps) to 9 s (36 k-points, 15 steps) on 16 vCPUs, summing to 31 s.", "r²SCAN+rVV10 single point with band energies (24 atoms, 75 k-points, bands at 63 k-points): 8 s on 16 vCPUs (Intel Xeon).", "r²SCAN+rVV10 single point with band energies (24 atoms, 75 k-points, bands at 14 k-points): 10 s on 4 vCPUs (Intel Xeon).", "Together these used 15 vCPU-minutes."]}}